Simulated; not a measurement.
{"formula": "CaAg3F6", "space_group": "Cmmm", "property": "electric field gradients and quadrupole couplings", "method": {"name": "r²SCAN", "program": "dft", "known_error": "In our tests on 74 crystals, none a known magnet or with a U, 83 quadrupole couplings lay typically 10% from the measured ones, but small ones can be far off, and in four salts with nearly degenerate d orbitals Fe's Mössbauer splittings were mostly 1.6 to 3 times too large."}, "notes": ["The gradients are for atoms at rest. Vzz is the tensor's principal value of largest size. A coupling is the size of eQVzz/h, for the isotope's tabulated quadrupole moment Q (Stone, IAEA, INDC(NDS)-0833, 2021). A site's number counts its element's sites in the structure's order.", "The gradients are those of the magnetic state, whose order, uneven filling of the orbitals or slight distortion can give a site a gradient or an asymmetry that the structure's symmetry forbids. Where it makes a site's atoms differ, the largest is given. An NQR line leaves out the hyperfine field of that order, which would split it.", "The remaining notes are on the crystal's structure and ground state.", "r²SCAN can choose the wrong magnetic order, or give one to a crystal that really has none."], "caution": "Some of these results are doubtful; see the notes after them.", "structure": {"cell": {"a": 7.28, "b": 11.587, "c": 3.736}, "sites": [["Ag", "2a", 0, 0, 0], ["Ag", "4f", 0.25, 0.25, 0.5], ["Ca", "2b", 0.5, 0, 0], ["F", "4j", 0, 0.3825, 0.5], ["F", "8p", 0.2173, 0.1177, 0]], "relaxed_in": "r²SCAN", "starting_structure": "a calculated one from the Alexandria database"}, "values": {"sites": {"Ag1": {"Vzz_1e21_V_per_m2": 5.37, "asymmetry": 0.96}, "Ag2": {"Vzz_1e21_V_per_m2": 7.86, "asymmetry": 0.72}, "Ca": {"Vzz_1e21_V_per_m2": 2.53, "asymmetry": 0.94, "Vzz_axis": "along a", "isotope": "43Ca", "quadrupole_coupling_size_MHz": 2.5, "highest_NQR_line_MHz": 0.485}, "F1": {"Vzz_1e21_V_per_m2": -2.13, "asymmetry": 0.61}, "F2": {"Vzz_1e21_V_per_m2": 9.0, "asymmetry": 0.14}}}, "ground_state": {"method": "r²SCAN", "program": "dft", "energy_above_hull_meV_per_atom": 62, "magnetic_order": "antiferromagnetic", "kind_of_order_is_decided_in_this_method": false}, "notes_on_the_results": {"notes": ["Where the asymmetry is near 1, Vzz's sign and axis say little.", "The remaining notes are on the crystal's structure and ground state.", "The magnetic order is undecided, since the lowest states are too close to rank with confidence.", "The gap depends on the order: in r²SCAN and on the same k-points, another state, with a net moment of 1.0 μB per formula unit, has a gap that is 0.25 eV narrower.", "Without a U, the gap in r²SCAN of a compound with moments on an open d shell can be several times too narrow."]}, "run_times": {"this_property": ["r²SCAN single point with electric field gradients (20 atoms, 128 k-points, spin-polarised): 17 s on 16 vCPUs (AMD EPYC)."]}}